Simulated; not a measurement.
{"formula": "Ag3VS4", "space_group": "P-43m", "property": "electric field gradients and quadrupole couplings", "method": {"name": "r²SCAN+rVV10", "program": "dft", "known_error": "In our tests on 74 crystals, 83 quadrupole couplings of various elements lay typically 10% from the measured ones, and within 25% four times in five, though small ones can be far off."}, "notes": ["The gradients are for atoms at rest. Vzz is the tensor's principal value of largest size. A coupling is the size of eQVzz/h, for the isotope's tabulated quadrupole moment Q (Stone, IAEA, INDC(NDS)-0833, 2021).", "The remaining notes are on the crystal's structure and ground state.", "r²SCAN+rVV10 puts Cu's and Ag's filled d levels too high, so such a compound's gap is typically 0.6 to 1.1 eV too narrow, and can close."], "structure": {"cell": {"a": 5.922}, "sites": [["Ag", "3c", 0, 0.5, 0.5], ["V", "1b", 0.5, 0.5, 0.5], ["S", "4e", 0.2817, 0.2817, 0.2817]], "relaxed_in": "r²SCAN+rVV10", "starting_structure": "a calculated one, made by putting other elements into a structure from the Materials Project or the Crystallography Open Database and relaxing it with the learned potential PET-OMat"}, "values": {"sites": {"Ag": {"Vzz_1e21_V_per_m2": -4.86, "asymmetry": 0.0}, "V": {"Vzz_1e21_V_per_m2": 0.0}, "S": {"Vzz_1e21_V_per_m2": -0.58, "asymmetry": 0.0, "Vzz_axis": "along ⟨111⟩ (towards a neighbouring V)", "isotope": "33S", "quadrupole_coupling_size_MHz": 0.98, "highest_NQR_line_MHz": 0.49}}}, "ground_state": {"method": "r²SCAN+rVV10", "program": "dft", "energy_above_hull_meV_per_atom": 58, "magnetic_order": "none"}, "notes_on_the_results": {"notes": ["Among the atoms of S, Vzz lies along 4 different directions.", "By Löwdin's projections, S's p orbital along the axis of Vzz holds 1.50 electrons, and the two across it 1.61 each on average. These counts move charge from anions to cations, so they compare only between sites with like neighbours, and to about 0.03 electron. In our tests an imbalance of under 0.2 electron followed the gradient poorly.", "The remaining notes are on the crystal's structure and ground state.", "The crystal lies 58 meV per atom above another structure of this formula, one from our own calculations in space group Pmn2_1."]}, "run_times": {"this_property": ["r²SCAN+rVV10 single point with electric field gradients (8 atoms, 256 k-points): 12 s on 4 vCPUs (AMD EPYC).", "r²SCAN+rVV10 single point (8 atoms, 256 k-points): 15 s on 4 vCPUs (AMD EPYC).", "Together these used 1.8 vCPU-minutes."]}}